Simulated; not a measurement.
{"formula": "Cs2Ce2PaSe6", "space_group": "C2/m", "property": "orbital make-up of the electronic states", "method": {"name": "r²SCAN+rVV10, with Löwdin's projections of the states", "program": "our DFT code", "known_error": "In our tests on 61 crystals, our DFT code and VASP agreed within 0.05 eV on a centre and 1 point on a share nine times in ten, but another choice of orbitals often changes a share by 10 to 60% of itself, and typically moves a centre by 0.1 eV, or by 0.3 for an early metal's d and 0.7 for a metal's p."}, "notes": ["Our DFT code projects the states on free atoms' orbitals, made orthogonal by Löwdin's method, and our own script averages over energy, so counts and shares are approximate.", "A shell's centre is the mean energy of the middle 80% of its filled states, over all its element's atoms, and its marks are the means around their 10% and 90% points. Its count includes its share of the bonds, so a formally empty shell has one too.", "Energies are from the valence-band top, and states are counted down to −12 eV, or −17 for Cs 5p, Ce 5d, Pa 6d and Se 4p. A shell may have gaps between its marks, so its centre is a mean and needn't be a level. Weight in a distant band can pull a mark far out, and the centre too.", "In reality the 5f states of Pa are much changed by spin–orbit coupling and by correlation, which are left out, so their figures are only a rough guide.", "The shares of the highest filled and the lowest empty state are means over any states that are degenerate with them. Those within 0.3 eV can differ, since a flatter band nearby can outweigh that state.", "The rest of the states lies in shells that aren't named, such as most elements' outer s, or in no orbital, as between the atoms. Most metals' empty p shells aren't projected on, so their neighbours' counts and shares take in part of that weight.", "The empty d shell of Cs isn't projected on, so the other atoms' shares take in part of that weight.", "The d shells of Ce and Pa are wide enough to take in part of the neighbours' states, so their weight in the filled states can be too high.", "These states are calculated without spin–orbit coupling, which would split Ce 4f, Cs 5p and Se 4p.", "The remaining notes are on the crystal's structure and ground state.", "Few compounds of Pa have been made, so a missing competing phase is likelier than usual.", "r²SCAN leaves the 4f electron of trivalent Ce at the Fermi level, which can make an insulator a metal. A partly filled 4f shell has several states in r²SCAN, and a calculation can end in one that is up to 0.1 eV per atom above the lowest.", "A partly filled 5f shell has several states in r²SCAN, and a calculation can end in one that is up to 0.1 eV per atom above the lowest, with another gap and another ranking of the magnetic orders.", "r²SCAN puts the filled 5f levels of protactinium too high and the empty ones too low, so the real gap may be much wider than r²SCAN's.", "With spin–orbit coupling a gap in r²SCAN+rVV10 is usually too narrow, so it needn't be nearer the real one than the gap without.", "r²SCAN+rVV10 can choose the wrong magnetic order, or give one to a crystal that really has none."], "caution": "The crystal's structure or ground state is in some doubt; see the notes after the results.", "structure": {"cell": {"a": 7.498, "b": 12.931, "c": 8.81, "beta": 106.78}, "sites": [["Cs", "4g", 0, 0.17, 0], ["Ce", "4h", 0, 0.3338, 0.5], ["Pa", "2c", 0, 0, 0.5], ["Se", "4i", 0.2573, 0, 0.3134], ["Se", "8j", 0.2242, 0.1613, 0.6865]], "relaxed_in": "r²SCAN+rVV10", "starting_structure": "a calculated one from the Alexandria database"}, "values": {"filled_shells": {"Cs 5p": {"electrons_per_atom": 6.0, "centre_eV": -9.51, "lower_mark_eV": -9.8, "upper_mark_eV": -9.4}, "Ce 5d": {"electrons_per_atom": 1.7, "centre_eV": null, "lower_mark_eV": null, "upper_mark_eV": -2.5}, "Ce 4f": {"electrons_per_atom": 1.2, "centre_eV": -0.46, "lower_mark_eV": -2.3, "upper_mark_eV": -0.2}, "Pa 6d": {"electrons_per_atom": 2.4, "centre_eV": null, "lower_mark_eV": null, "upper_mark_eV": -2.8}, "Pa 5f": {"electrons_per_atom": 1.8, "centre_eV": -1.02, "lower_mark_eV": -2.7, "upper_mark_eV": 0.0}, "Se 4p": {"electrons_per_atom": 4.7, "centre_eV": -2.89, "lower_mark_eV": -3.9, "upper_mark_eV": -2.1}}, "shares_within_0.3_eV_of_the_valence_band_top_percent": {"Ce 4f": 66, "Pa 5f": 33, "Ce 5d": 1}, "shares_within_0.3_eV_of_the_conduction_band_bottom_percent": {"Ce 4f": 68, "Pa 5f": 18, "Ce 5d": 6, "Se 4p": 3, "Pa 6d": 2, "the rest": 3}, "shares_of_the_highest_filled_state_percent": {"Pa 5f": 99}, "shares_of_the_lowest_empty_state_percent": {"Ce 4f": 95, "Pa 6d": 2, "Ce 5d": 2, "the rest": 1}, "other_spins_edge_below_the_valence_band_top_eV": 0.21, "other_spins_edge_above_the_conduction_band_bottom_eV": 0.15, "top_and_bottom_have_opposite_spins": true}, "ground_state": {"method": "r²SCAN+rVV10", "program": "our DFT code", "energy_above_hull_meV_per_atom": 15, "magnetic_order": "ferrimagnetic", "kind_of_order_is_decided_in_this_method": false}, "notes_on_the_results": {"notes": ["Part of Ce 5d lies far down, among the s bands, which pull its lower mark down to −11.7 eV, and can pull its centre too, which comes out at −3.91 eV, so neither is given as a value.", "Part of Pa 6d lies far down, among the s bands, which pull its lower mark down to −13.0 eV, and can pull its centre too, which comes out at −4.59 eV, so neither is given as a value.", "The highest energy at which Cs 5p holds most of the states is −9.30 eV, and the next band begins 4.90 eV above that.", "The remaining notes are on the crystal's structure and ground state.", "The ground state's moments on protactinium are the spins alone, without the orbital moments that spin–orbit coupling brings. The real moments on protactinium, and their order, may be quite different, or they may vanish.", "The magnetic order is undecided, since the lowest states are too close to rank with confidence."]}, "run_times": {"this_property": ["Our DFT code, r²SCAN+rVV10 single point with density of states (11 atoms, 100 k-points, 567-point k-mesh for the density of states, spin-polarised): 4.0 min on 16 vCPUs (Intel Xeon)."]}}